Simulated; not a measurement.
{"formula": "SrAl4O7", "space_group": "C2/c", "property": "electronic permittivity and Born charges", "method": {"name": "HSE06 perturbation theory, with the ions held, on the structure from r²SCAN", "program": "dft", "known_error": "In our tests of HSE06 on 19 crystals without moments, the electronic permittivity was typically 2% from the measured one, and at worst 35% too low."}, "notes": ["The indices and the reflectance, at normal incidence, hold well below the gap and above the vibrations, and the polarisability is by Clausius and Mossotti's relation. A single permittivity is a mean over directions, and the single index and the reflectance follow from the mean electronic permittivity. The principal indices are listed lowest first, and the birefringence is their spread.", "Tensors have x along a and y in the plane of a and b, and a Born tensor is that of the atom at its site's listed position, with a row for each direction of the field. An element's sites are numbered in the structure's order.", "The structure's stability wasn't tested in HSE06.", "The remaining notes are on the crystal's structure and ground state.", "The gap in r²SCAN is typically 20 to 30% too narrow, by our tests."], "structure": {"cell": {"a": 13.058, "b": 9.03, "c": 5.549, "beta": 106.17}, "sites": [["Sr", "4e", 0, 0.1894, 0.25], ["Al", "8f", 0.1214, 0.4402, 0.7654], ["Al", "8f", 0.1686, 0.0867, 0.7941], ["O", "4e", 0, 0.4749, 0.25], ["O", "8f", 0.119, 0.0377, 0.045], ["O", "8f", 0.1249, 0.259, 0.6704], ["O", "8f", 0.1903, 0.445, 0.097]], "relaxed_in": "r²SCAN", "starting_structure": "a measured one from the Crystallography Open Database"}, "values": {"electronic_permittivity": 2.59, "refractive_index": 1.61, "principal_refractive_indices": [1.595, 1.602, 1.628], "birefringence": 0.033, "reflectance_below_the_gap": 0.054, "electronic_polarisability_Å3_per_formula_unit": 13.0, "electronic_permittivity_tensor": [[2.55, 0, 0.03], [0, 2.57, 0], [0.03, 0, 2.64]], "born_charges_e": [{"site": "Sr", "mean": 2.41, "tensor": [[2.17, 0, 0.09], [0, 2.51, 0], [0.09, 0, 2.54]]}, {"site": "Al1", "mean": 2.64, "tensor": [[2.64, -0.04, 0.01], [-0.05, 2.52, 0.03], [0, -0.06, 2.76]]}, {"site": "Al2", "mean": 2.55, "tensor": [[2.5, -0.13, 0.06], [-0.1, 2.5, -0.11], [0.08, -0.05, 2.64]]}, {"site": "O1", "mean": -1.85, "tensor": [[-2.13, 0, -0.09], [0, -1.72, 0], [-0.05, 0, -1.7]]}, {"site": "O2", "mean": -1.83, "tensor": [[-1.74, 0, 0.23], [0.01, -1.66, 0.23], [0.22, 0.23, -2.09]]}, {"site": "O3", "mean": -1.82, "tensor": [[-1.34, 0.14, -0.18], [0.16, -2.39, -0.04], [-0.18, -0.02, -1.73]]}, {"site": "O4", "mean": -1.82, "tensor": [[-2.08, 0.29, -0.12], [0.27, -1.37, -0.19], [-0.14, -0.17, -2.01]]}]}, "measured": ["Measured: refractive index 1.64 (at 589 nm, greatest principal value).", "Measured: refractive index 1.623 (at 589 nm, middle principal value).", "Measured: refractive index 1.614 (at 589 nm, least principal value)."], "ground_state": {"method": "r²SCAN", "program": "dft", "energy_above_hull_meV_per_atom": 12, "magnetic_order": "none"}, "run_times": {"this_property": ["HSE06 single point (24 atoms, 9 k-points): 25 s on 16 vCPUs (AMD EPYC).", "HSE06 DFPT permittivity and Born charges with their ground state (24 atoms, 9 k-points): 3.5 min on 16 vCPUs (Intel Xeon).", "Together these used 62 vCPU-minutes."]}}